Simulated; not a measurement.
{"step": "N2O* → NO* + N*", "covered_by": "PF3*, 3 in the cell, or 2.9 a nm²", "face": "Ir(111)", "about": "Part of a network of reactions for the thermal atomic layer deposition of Ir on itself. The slab was cut from the crystal at rev-vdW-DF2's lattice (a = 3.859 Å), and is 11.1 Å thick, with its lowest 67% of atoms held. In rev-vdW-DF2's tests of this slab with Cl, CO and an adatom, a finer k-mesh than the energies' moved an energy of adsorption by up to 0.02 eV (1.0%), a wider cell (where the site was the same) by 0.05 eV (2.3%), and more held layers by 0.06 eV (2.9%), where the percentages are of those energies' mean size.", "method": "Plane-wave PAW DFT in our DFT code. rev-vdW-DF2 made the structures and vibrations, from starts that learned potentials proposed, and r²SCAN+rVV10, optB88-vdW and RPBE are single points on those structures. optB88-vdW is close kin to rev-vdW-DF2, so their agreement shows little. RPBE has no dispersion, so it binds large fragments too weakly, to the slab and to each other. A star marks what is adsorbed. Energies are electronic, with no zero-point energy unless they say so. PET-MAD ran with D3 dispersion. The slab is Ir96, with its lowest 64 atoms held, in a cell of 1.03 nm² by 27.5 Å, with a dipole correction. Its k-mesh is 2×2 shifted for structures and 3×3 shifted for energies, which are extrapolated from a Gaussian smearing of 0.2 eV. Each energy had a search for lower electronic states. rev-vdW-DF2's also tested for a magnet, and the other methods have spin only where it found one. In a bond or a structure the slab's atoms are marked (s) and the layer's (l), and z is from the slab's highest atom under the layer alone. Atoms count as bonded within 1.22 times the sum of their covalent radii plus 0.1 Å, and hollows of different stacking aren't told apart. Wavenumbers are with the slab held still, so by the reduced mass the stretch of a bond to one of its atoms is too low, by up to about half where that atom is much the lighter. The layer is held still too, so the stretch of a heavy atom's bond to one of its light atoms can be several times too low. The layer's copies are spectators, and whatever the equation names is added to them. Every structure has that same count, which stay whole on the slab but are arranged anew, and its energy is taken against the layer alone, as its own search arranged it, which needn't be the lowest way. What is added can squeeze the spectators into the rest of a small cell, which can cost more than on a wide face at this coverage. Only a metal atom that is added, bare or in a complex, may bond to spectators, and not if one of its ligands is their like. Any other bond to one counts as another species, and so as another step. Whether such a layer would form, or last at a process's temperature, isn't tested here. Each reactant and product is at its lowest found, in a cell of its own with the whole layer. But N2O* was sought by landing the free molecule, so a lower form may lie behind a barrier. A path may pass through such a form, and the values still count from the given one.", "the_layer_alone_in_rev-vdW-DF2": {"copies_by_their_bonds": {"P to 1 Ir": 3}}, "search": "The learned potential PET-MAD began 18 scans and 40 guesses with the bonds half made, tried tops in 64 further arrangements of the spectators, and refined the lowest. DFT tried 4 of its lowest paths, and a lower one may exist. Moves between sites, of the spectators too, are taken to be faster than the step.", "known_errors": ["Against 15 barriers of small molecules on Ru, Rh, Ir and NiAl, derived from measurements (three are those of functionals that match molecular beams, one of them RPBE), the mean absolute error was 0.41 eV (46% of the mean size) in rev-vdW-DF2, 0.50 (55%) in r²SCAN+rVV10, 0.35 (39%) in optB88-vdW and 0.16 (18%) in RPBE. On average rev-vdW-DF2 put the 7 from the gas 0.56 eV (77%) too low, the 5 splittings on the surface 0.29 eV (31%) too low and the 3 recombinations 0.28 eV (22%) too high. In rev-vdW-DF2, 29 differences between them of over 0.2 eV (0.87 on average) were 58% off, and 86% had the right sign. So rev-vdW-DF2 missed our pass mark (0.2 eV and 25%, with differences under 50% off and 85% right in sign). RPBE met it. Trends between faces are barely tested. No measured case had a halogen, a precursor or a large ligand, or was on Mo or a silicide.", "That check is of clean faces. Among spectators only two values were checked, water's binding among O on Ru and CO's barrier to burning among O on Rh (with 0.44 of a layer, against the measured 0.5), and the mean absolute error was 0.18 eV (20% of the mean size) in rev-vdW-DF2, 0.33 (37%) in r²SCAN+rVV10, 0.18 (21%) in optB88-vdW and 0.27 (30%) in RPBE. These are too few for a pass.", "A lower arrangement may exist. A fragment that is no step's reactant has seldom had such a start.", "Of 161 random states and tops on covered faces, a search twice as long from another seed found one lower by over 0.1 eV for 29 (18%), by 1.12 eV at most, and only a higher one for 25. It found one for 1 of the 2 that had none.", "In 14 random cases with no spin in the narrower cells, VASP's r²SCAN+rVV10 gave the saddles' heights over their two ends within 0.008 eV of this program's on average (1.0% of their mean size), and 0.04 eV at worst."], "outcome": "The top is a saddle that was converged on DFT's forces, with a negative curvature along its mode. DFT relaxations from its two sides gave the structures before and after it. Those could stop at 0.05 eV/Å, so either may be a shelf and no true minimum. The N–N distance is already 1.87 Å in the minimum before this saddle, which is past what counts as a bond. ", "top_above_the_reactants_eV": {"covered": {"rev-vdW-DF2": 0.47, "r²SCAN+rVV10": 0.53, "optB88-vdW": 0.5, "RPBE": 0.53, "range": "0.06 eV, 12% of their mean size (0.06 eV without RPBE)"}, "clean": {"rev-vdW-DF2": 0.31, "r²SCAN+rVV10": 0.38, "optB88-vdW": 0.37, "RPBE": 0.33}}, "top_above_the_free_molecule_eV": {"covered": {"rev-vdW-DF2": -0.17, "r²SCAN+rVV10": -0.28, "optB88-vdW": -0.2, "RPBE": 0.8, "range": "1.08 eV, 298% of their mean size (0.11 eV without RPBE)", "signs": "differ, but only by RPBE's"}, "clean": {"rev-vdW-DF2": -0.25, "r²SCAN+rVV10": -0.36, "optB88-vdW": -0.22, "RPBE": 0.59}}, "top_above_the_products_eV": {"covered": {"rev-vdW-DF2": 1.66, "r²SCAN+rVV10": 1.74, "optB88-vdW": 1.59, "RPBE": 1.62, "range": "0.15 eV, 9% of their mean size (0.15 eV without RPBE)"}, "clean": {"rev-vdW-DF2": 1.67, "r²SCAN+rVV10": 1.81, "optB88-vdW": 1.61, "RPBE": 1.5}}, "reaction_energy_eV": {"covered": {"rev-vdW-DF2": -1.19, "r²SCAN+rVV10": -1.2, "optB88-vdW": -1.08, "RPBE": -1.09, "range": "0.12 eV, 11% of their mean size (0.12 eV without RPBE)", "signs": "agree"}, "clean": {"rev-vdW-DF2": -1.36, "r²SCAN+rVV10": -1.42, "optB88-vdW": -1.24, "RPBE": -1.17}}, "rise_of_the_top_from_the_clean_face_eV": {"rev-vdW-DF2": 0.08, "r²SCAN+rVV10": 0.08, "optB88-vdW": 0.01, "RPBE": 0.22, "range": "0.21 eV, of values near zero (0.07 eV without RPBE)", "signs": "too near zero to tell"}, "entrance": "PET-MAD pressed the molecule through the layer onto the slab and lifted it off in several ways, and DFT relaxed only the highest point of the lowest one or two, with the height of its centre held and springs that keep its bonds from stretching far, which can raise it. A point whose layer then moved by over 0.8 Å is passed over, so the easiest way in may be lower. It lay 4.8 Å from the slab, and at -0.11 eV against the free molecule in rev-vdW-DF2. So no clear barrier over the gas was seen, but the potential may hide one further in.", "rates": {"about": "By transition-state theory, at kT/h over the highest in free energy of the top and the two sides, with no tunnelling, diffusion or count of equivalent paths. Where two fragments meet, a constant is per site, and is to be multiplied by both coverages. The adsorbate's atoms vibrate harmonically on a rigid slab, with imaginary modes and those under 50 cm⁻¹ raised to that, which understates the entropy of what is loosely bound. They leave out the layer's own vibrations and the entropy of its arrangements.", "°C": [200, 300, 400], "forward": {"rev-vdW-DF2_zero_point_change_to_the_top_eV": -0.02, "rev-vdW-DF2_prefactor_over_the_top_at_300_°C_per_s": "6.2e+12", "log10_rate_constant_per_s": {"rev-vdW-DF2": [8.0, 8.9, 9.5], "r²SCAN+rVV10": [7.3, 8.3, 9.0], "optB88-vdW": [7.6, 8.5, 9.2], "RPBE": [7.3, 8.3, 9.0], "range": [0.7, 0.6, 0.5], "range_without_RPBE": [0.7, 0.6, 0.5]}}, "backward": {"rev-vdW-DF2_zero_point_change_to_the_top_eV": -0.02, "rev-vdW-DF2_prefactor_over_the_top_at_300_°C_per_s": "1.6e+13", "log10_rate_constant_per_s": {"rev-vdW-DF2": [-4.3, -1.2, 1.0], "r²SCAN+rVV10": [-5.2, -1.9, 0.4], "optB88-vdW": [-3.6, -0.6, 1.5], "RPBE": [-3.9, -0.9, 1.2], "range": [1.6, 1.3, 1.1], "range_without_RPBE": [1.6, 1.3, 1.1]}}, "from_the_gas": {"about": "Of an ideal gas that is trapped at every collision, and then either leaves or takes this step, on 15 sites a nm². It assumes a free way to where the path begins, which may be a ready hole in the layer, so the real chance may be orders of magnitude lower.", "collisions_per_site_and_s_at_10_Pa": [12000.0, 11000.0, 10000.0], "log10_chance_per_collision_if_the_way_in_is_free": {"rev-vdW-DF2": [-1.7, -2.0, -2.1], "r²SCAN+rVV10": [-0.6, -1.0, -1.3], "optB88-vdW": [-1.3, -1.7, -1.9], "RPBE": [-12.1, -10.5, -9.4], "range": [11.5, 9.5, 8.1], "range_without_RPBE": [1.1, 1.0, 0.8]}}}, "in_rev-vdW-DF2": {"apart": {"N2O*": "N to 1 Ir; O to 1 Ir", "N*": "N to 3 Ir", "NO*": "N to 3 Ir"}, "along_the_path": {"before": {"eV_against_the_top_on_the_structures_mesh": -0.01, "parting_N1–N2_Å": 1.87, "bonded": "N to 3 Ir"}, "top": {"eV_against_the_top_on_the_structures_mesh": 0.0, "parting_N1–N2_Å": 2.08, "bonded": "N to 3 Ir; N to 1 Ir"}, "after": {"eV_against_the_top_on_the_structures_mesh": -1.26, "parting_N1–N2_Å": 2.91, "bonded": "N to 3 Ir (×2)"}}, "at_the_top": {"bonds_to_the_slab_Å": {"N1–Ir(s)": [1.93, 1.94, 2.04], "N2–Ir(s)": [2.45]}, "own_bonds_Å": {"N2–O3": 1.15}, "bader_charge_e": -0.69, "bader_charges_e": {"N1": -0.72, "N2": 0.41, "O3": -0.37}, "work_function_eV": {"the_layer_alone": 5.55, "with_it": 5.44}, "wavenumbers_cm-1": "29 86 164 252 369 425 525 549 1726", "to_the_nearest_spectators_Å": ["O3–F(l) 2.76", "O3–F(l) 3.05", "N2–P(l) 3.19"], "structure_Å": "N1 0.00 0.00 0.96; N2 -0.16 1.54 2.34; O3 -1.21 1.57 2.81; Ir(s) -1.42 -0.69 -0.17; Ir(s) 1.42 -0.69 -0.16; Ir(s) -0.04 1.74 -0.10; F(l) -3.12 3.55 3.04; F(l) -2.89 -0.97 2.97; P(l) 1.52 4.25 2.14"}}, "notes": ["In RPBE the reactant lies above the free molecule at this structure, so barriers and rates from that state mean little there."], "doubts": ["Some of these results are doubtful; see the notes after them."], "notes_on_the_results": {"doubts": ["On a rigid slab the saddle has no imaginary mode, so its lowest one is left out of the rates."]}, "run_times": ["a search for a fragment's layers with the learned potential PET-MAD (128 atoms): 2,328 s on 16 vCPUs (AMD EPYC).", "anneals by molecular dynamics, and relaxations with a learned potential, and not DFT (108 atoms): 124 s on one shared H100.", "relaxations with a learned potential, and not DFT (108 atoms): 2 s on one shared H100.", "rev-vdW-DF2 relaxation of a slab in our DFT code, 5 runs (108 atoms): 72 to 232 s each on 16 vCPUs (AMD EPYC).", "rev-vdW-DF2 single point on a slab in our DFT code, with a search for lower electronic states, 3 runs (108 to 111 atoms): 36 to 512 s each on 16 vCPUs (AMD EPYC).", "a search for a fragment's poses with the learned potential PET-MAD (99 atoms): 608 s on 16 vCPUs (AMD EPYC).", "a search for a step's saddles with the learned potential PET-MAD, 2 runs (99 to 111 atoms): 601 to 926 s each on 16 vCPUs (AMD EPYC).", "a search for a fragment's poses among spectators with the learned potential PET-MAD (111 atoms): 887 s on 16 vCPUs (AMD EPYC).", "rev-vdW-DF2 search for a saddle and its ends in our DFT code, with the learned potential PET-MAD choosing the steps, 3 runs (111 atoms): 451 to 3,095 s each on 16 vCPUs (AMD EPYC, Intel Xeon).", "r²SCAN+rVV10 single point on a slab in our DFT code, with a search for lower electronic states, 2 runs (108 to 111 atoms): 253 to 433 s each on 16 vCPUs (AMD EPYC, Intel Xeon).", "optB88-vdW single point on a slab in our DFT code, with a search for lower electronic states, 2 runs (108 to 111 atoms): 64 to 131 s each on 16 vCPUs (AMD EPYC, Intel Xeon).", "RPBE single point on a slab in our DFT code, with a search for lower electronic states, 2 runs (108 to 111 atoms): 70 to 71 s each on 16 vCPUs (AMD EPYC).", "rev-vdW-DF2 force constants of an adsorbate by finite differences in our DFT code (111 atoms): 591 s on 16 vCPUs (Intel Xeon)."]}